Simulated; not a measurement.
{"formula": "C4H2CoN2O5S", "space_group": "P2_1", "property": "band gap and magnetic moments under pressure", "method": {"name": "r²SCAN+rVV10, from cells of slightly less and more volume with the shape and atoms relaxed, at 0 K", "program": "dft", "known_error": "In our tests of r²SCAN on nine mostly stiff crystals without moments, the gap's dE/d ln V was on average 1.0 eV from the measured one and its dE/dP 7 meV per GPa, though a soft crystal's error per GPa can be many times that, and those tests say nothing of a magnet's slopes."}, "notes": ["The remaining notes are on the crystal's structure and ground state.", "Without a U, the gap in r²SCAN+rVV10 of a compound with moments on an open d shell can be several times too narrow.", "r²SCAN+rVV10 can choose the wrong magnetic order, or give one to a crystal that really has none."], "caution": "Some of these results are doubtful; see the notes after them.", "structure": {"cell": {"a": 6.995, "b": 6.993, "c": 13.214, "beta": 91.13}, "sites": [["Co", "2a", 0.2024, 0, 0.3189], ["Co", "2a", 0.2755, -0.0008, 0.8204], ["C", "2a", 0.1013, 0.3167, 0.1911], ["C", "2a", 0.1909, 0.1767, 0.1205], ["C", "2a", 0.2108, 0.3402, 0.9382], ["C", "2a", 0.2267, 0.1836, 0.0157], ["C", "2a", 0.398, 0.0688, 0.511], ["C", "2a", 0.4153, 0.0627, 0.6177], ["C", "2a", 0.4278, 0.6279, 0.3106], ["C", "2a", 0.4539, 0.5845, 0.5691], ["O", "2a", 0.0084, 0.4528, 0.1539], ["O", "2a", 0.0715, 0.4165, 0.6797], ["O", "2a", 0.1185, 0.2763, 0.284], ["O", "2a", 0.189, 0.5091, 0.9629], ["O", "2a", 0.2313, 0.2832, 0.8471], ["O", "2a", 0.2819, 0.5839, 0.5459], ["O", "2a", 0.2956, 0.7249, 0.3463], ["O", "2a", 0.3525, 0.7231, 0.8245], ["O", "2a", 0.4523, 0.5885, 0.2186], ["O", "2a", 0.4786, 0.0872, 0.34], ["N", "2a", 0.2199, 0.0317, 0.4786], ["N", "2a", 0.2304, 0.006, 0.161], ["N", "2a", 0.2525, 0.0108, 0.661], ["N", "2a", 0.2907, 0.0171, 0.9811], ["H", "2a", 0.1384, 0.3859, 0.7439], ["H", "2a", 0.1572, 0.4915, 0.6355], ["H", "2a", 0.2837, 0.6337, 0.8694], ["H", "2a", 0.3999, 0.6578, 0.7639], ["S", "2a", 0.0856, 0.9827, 0.5742], ["S", "2a", 0.3042, 0.8619, 0.0728]], "relaxed_in": "r²SCAN+rVV10", "starting_structure": "a measured one from the Crystallography Open Database"}, "values": {"gap_slope_with_pressure_meV_per_GPa": -30.9, "gap_slope_with_log_volume_eV": 0.93, "least_direct_gap_slope_with_log_volume_eV": 0.82, "log_moment_slope_with_log_volume": -0.03, "hydrostatic_bulk_modulus_GPa": 30.2}, "ground_state": {"method": "r²SCAN+rVV10", "program": "dft", "energy_above_hull_meV_per_atom": 186, "band_gap_eV": 1.62, "magnetic_order": "antiferromagnetic"}, "notes_on_the_results": {"notes": ["With 2% less and more volume (steps of 0.02 in ln V), and the shape and atoms relaxed, in the same magnetic order, the pressure changes by +0.65 and −0.56 GPa, which is a bulk modulus of 30.2 GPa. Each 1% of volume changes a by 0.45%, b by 0.50% and c by 0.05%, and the angles too.", "The r²SCAN+rVV10 gap changes by −19 meV when squeezed and by +18 meV when stretched, so dE/d ln V is 0.93 eV and dE/dP is −30.9 meV per GPa.", "The least direct gap changes by −18 meV when squeezed and by +15 meV when stretched, so its dE/d ln V is 0.82 eV and its dE/dP is −27.1 meV per GPa.", "The integral of the spin density's size, which is 0.21 μB per atom, changes by +0.05% when squeezed and by −0.06% when stretched, so d ln m/d ln V is −0.03.", "A slope of under 1 eV in the volume is within the method's error, so even its sign is unsure."]}, "run_times": {"this_property": ["r²SCAN+rVV10 relaxation in a fixed cell, 7 runs (60 atoms, 64 k-points, spin-polarised): from 3.7 min (6 steps) to 17 min (9 steps) on 16 vCPUs, summing to 61 min.", "r²SCAN+rVV10 single point with band energies, 3 runs (60 atoms, 64 k-points, bands at 49 k-points, spin-polarised): 93 s to 3.2 min each on 16 vCPUs, summing to 7.0 min.", "Together these used 18 vCPU-hours."]}}